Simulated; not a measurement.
{"material": "amorphous SiO₂/largely crystalline HfO₂ with an oxide layer of 50% Pa and 50% Ti, at 3.6×10¹⁴ cations/cm²", "family": "thinner and thicker dipole layers between amorphous silica and largely crystalline hafnia", "design": {"dopant": "Pa", "codopant": "Ti", "share": 50, "cations": 4}, "added_cations_1e14_per_cm2": {"Pa": 1.81, "Ti": 1.81}, "method": "Learned potentials made this structure. NEP89 quenched the two films, and PET-MAD relaxed them, and then, with every mass set to 25 u, melted the middle of the stack at 5000 K, held it at 3200 K for 4.5 ps, cooled it to 1400 K in 9 ps and then to 100 K, and relaxed it. r²SCAN at 500 eV (PAW, Γ point, dipole correction) then relaxed it for up to 12 steps, towards 0.12 eV/Å. Atoms tagged 0 stayed where the potentials put them, and those tagged 2 moved as one body. The undoped stacks' and crystalline oxides' values were calculated beforehand in the DFT code, with the same PAW files. A threshold shift is the vacuum step of a blank, which is the same stack with a layer of HfO₂, less this stack's. The blank's layer has as many cations as this one. What HSE06 adds to the blank is taken from a blank with eight. No cell was tested for whether bonds still join the silica to the hafnia.", "check_against_measurements": "At this dose the method failed its check. With La, Al and Y, mean shifts from the blank were 0.165 V off, where predicting no shift gives 0.166, though the three came out in the measured order. From the stack with no layer, which wasn't the check's zero, they were 0.05 V off. The measured values were interpolated or scaled from other doses, and the other elements and quantities are unchecked at this one. No measured shift was compared for Pa. Measured with Ti alone, in other stacks: about +0.25 V for 1 nm of its oxide (Maeng et al., Applied Physics Letters 96, 082905, 2010).", "limits": "There is no silicon channel, gate metal or fixed charge, and the layer was put at the interface by hand. The potentials have no explicit long-range electrostatics. PET-MAD's energies favour large dipoles more than r²SCAN's do, so it probably exaggerates differences between layers. The slab's free faces can set its gap. The melt's height is fixed by an assumed volume for each oxide, which the added thickness mostly repeats.", "note": "This is one small glass. Its step scatters from glass to glass by 0.6 to 1.2 V, depending on the layer, so only the mean of many is a prediction. A state's shares are as the DFT code divides it among the atoms, and another division would give other shares.", "zero_of_the_shifts": "The blank only adds HfO₂ to HfO₂, which should shift nothing, yet its vacuum step lies 0.21 ± 0.05 V from that of the stack with no layer, for an unknown cause. So the zero of these shifts is unsure by about that much, and those from the blank were mostly more negative than the measured ones. This layer's mean shift is negative from the blank and positive from the stack with no layer, so the calculation doesn't show which way it moves a threshold.", "threshold_shift_of_all_cells_V": {"mean": -0.113, "standard_error": 0.058, "cells": 128, "mean_from_the_stack_with_no_layer": 0.1}, "r2SCAN": {"vacuum_step_hafnia_less_silica_eV": -1.248, "slab_gap_eV": 2.997, "highest_filled_state_shares": {"O": 0.94, "Si": 0.0, "Hf": 0.05, "Pa": 0.01, "Ti": 0.0}, "lowest_empty_state_shares": {"O": 0.19, "Si": 0.0, "Hf": 0.03, "Pa": 0.48, "Ti": 0.29}, "threshold_shift_V": -0.424, "largest_force_left_eV_per_angstrom": 0.072, "dopants": {"Pa": {"effective_coordination_number": 4.99, "oxygen_bond_angstrom": 2.156, "share_of_its_oxygens_on_Si": 0.5, "share_of_its_oxygens_on_Hf": 0.58}, "Ti": {"effective_coordination_number": 4.32, "oxygen_bond_angstrom": 1.862, "share_of_its_oxygens_on_Si": 0.25, "share_of_its_oxygens_on_Hf": 0.88}}, "Si_O_Si_bridges": 43, "oxygens_on_one_Si": 10, "O_O_bonds": 0}, "structure_from_the_learned_potentials": {"cell_angstrom": [10.5, 10.5, 28.0], "elements": "O Si O O O O O O O O O O O Si Si Si O O Si Si O O O O Si Si O Si Si O Si O Si O O O O Si O Si Si O O O Si O O O O O Si O O O O O O O Si O Si O Si O O Si Si Si Si O O O Hf O O Hf Hf O O O O O O O O O O O O Hf O O O Hf O Hf O O O O O O Hf O Hf O O Hf Hf Hf O O Hf O O O Hf Hf O O O O Hf O Hf Hf O Hf O Hf O Hf O O Hf Hf O O O Hf O O O Hf Pa O O O O O Ti O Pa O Ti O O", "tags": "0110011100010000110011011111000110010011100000101001011000011110001100111112112222211121222111121121222111221121222211221121212211222112221112121111111111111", "positions_angstrom": [[9.02, 7.674, 6.186], [10.122, 7.228, 11.225], [4.698, 4.993, 14.45], [6.569, 7.898, 8.796], [5.704, 0.952, 7.838], [7.365, 2.892, 15.269], [7.707, 8.668, 13.165], [2.458, 1.604, 10.092], [7.184, 9.766, 6.248], [5.627, 4.313, 5.62], [6.888, 3.154, 7.505], [1.202, 3.7, 11.375], [9.786, 10.264, 6.146], [10.114, 6.482, 6.524], [3.222, 9.884, 6.466], [6.782, 3.162, 5.876], [9.957, 5.831, 12.083], [3.518, 7.828, 11.193], [4.653, 4.762, 6.886], [9.652, 3.538, 6.16], [5.49, 5.579, 10.275], [1.946, 9.452, 9.886], [3.261, 10.345, 8.018], [5.8, 2.874, 9.884], [5.966, 5.321, 13.475], [2.317, 7.868, 9.991], [2.267, 1.819, 12.751], [2.053, 1.472, 14.343], [9.175, 4.836, 8.782], [6.327, 1.685, 5.386], [5.993, 0.391, 6.314], [7.848, 9.594, 10.724], [6.519, 9.279, 14.109], [0.166, 2.249, 6.019], [3.303, 5.57, 6.461], [9.426, 3.503, 12.867], [5.41, 5.811, 7.852], [2.508, 6.942, 6.878], [5.091, 9.127, 13.253], [5.29, 4.071, 10.913], [7.976, 8.543, 9.504], [2.224, 7.022, 8.471], [3.272, 8.268, 6.386], [9.987, 6.098, 8.116], [8.67, 9.215, 6.676], [1.891, 0.118, 5.845], [8.894, 7.36, 10.168], [4.352, 3.371, 7.722], [6.934, 0.339, 14.31], [10.084, 5.055, 5.714], [0.534, 0.724, 6.548], [9.581, 4.191, 10.178], [1.067, 7.062, 6.167], [2.455, 10.368, 14.466], [6.104, 4.124, 12.325], [8.748, 9.251, 8.298], [8.274, 3.358, 5.305], [9.363, 3.619, 7.744], [5.638, 2.512, 8.311], [3.754, 3.617, 11.251], [8.657, 9.485, 12.161], [5.408, 6.652, 12.683], [10.205, 4.207, 11.646], [4.597, 10.316, 5.746], [0.81, 0.624, 8.178], [6.348, 6.304, 9.051], [2.442, 2.66, 11.385], [4.271, 7.798, 12.704], [2.168, 0.381, 9.068], [7.698, 5.417, 9.046], [8.801, 1.136, 16.649], [1.091, 7.063, 10.652], [0.14, 7.829, 17.121], [0.498, 1.602, 14.924], [6.918, 8.871, 18.766], [1.883, 0.815, 22.263], [1.718, 0.059, 18.583], [0.387, 6.246, 18.387], [3.632, 7.214, 22.694], [3.632, 10.021, 22.635], [7.131, 10.023, 22.643], [7.134, 1.964, 22.693], [3.633, 4.771, 22.64], [3.616, 0.921, 18.736], [6.87, 3.589, 19.106], [10.402, 1.016, 18.687], [8.873, 4.818, 20.687], [2.512, 7.104, 16.481], [8.882, 7.539, 20.879], [8.882, 0.817, 22.265], [5.381, 10.066, 20.681], [3.152, 2.303, 15.18], [4.209, 9.189, 16.574], [5.289, 10.37, 18.47], [0.154, 8.973, 19.025], [1.883, 6.066, 22.267], [8.882, 6.334, 16.818], [5.39, 3.788, 17.061], [8.872, 10.066, 20.681], [7.109, 0.913, 18.727], [7.131, 4.774, 22.648], [5.382, 4.818, 20.686], [5.384, 0.816, 22.267], [10.048, 3.908, 15.593], [5.455, 5.044, 18.617], [3.711, 8.881, 19.028], [3.633, 1.962, 22.693], [0.134, 3.402, 21.167], [10.424, 2.37, 16.971], [1.964, 4.9, 18.594], [1.88, 4.813, 20.685], [8.931, 8.902, 17.084], [3.635, 8.651, 21.164], [1.884, 2.287, 20.875], [5.383, 7.539, 20.882], [1.88, 10.062, 20.68], [2.899, 5.541, 15.05], [9.054, 5.137, 18.578], [0.131, 10.021, 22.633], [0.134, 7.214, 22.693], [9.116, 0.449, 12.648], [2.544, 4.41, 16.729], [0.133, 8.651, 21.163], [8.769, 3.505, 17.588], [7.133, 3.407, 21.17], [8.816, 10.319, 18.513], [7.134, 7.215, 22.695], [3.634, 3.402, 21.167], [0.317, 3.723, 18.942], [7.01, 2.471, 17.319], [0.135, 1.962, 22.692], [8.882, 6.068, 22.27], [5.385, 2.289, 20.881], [3.567, 6.19, 18.927], [7.28, 7.594, 17.161], [5.384, 6.067, 22.271], [8.883, 2.29, 20.879], [0.132, 4.772, 22.638], [6.605, 8.444, 15.49], [3.718, 2.469, 17.113], [3.621, 3.625, 19.018], [1.883, 7.536, 20.877], [3.225, 7.529, 13.996], [7.132, 8.656, 21.167], [8.572, 1.768, 14.216], [1.3, 5.175, 14.057], [1.797, 1.756, 17.378], [1.532, 9.404, 16.865], [10.008, 8.566, 12.105], [7.434, 5.58, 14.135], [2.829, 8.947, 15.445], [5.365, 1.218, 16.94], [9.661, 5.575, 14.516], [5.361, 6.712, 17.222], [3.842, 7.556, 17.729], [0.104, 7.365, 15.172], [7.258, 6.117, 18.731]]}, "structure_after_r2SCAN": {"cell_angstrom": [10.5, 10.5, 28.0], "elements": "O Si O O O O O O O O O O O Si Si Si O O Si Si O O O O Si Si O Si Si O Si O Si O O O O Si O Si Si O O O Si O O O O O Si O O O O O O O Si O Si O Si O O Si Si Si Si O O O Hf O O Hf Hf O O O O O O O O O O O O Hf O O O Hf O Hf O O O O O O Hf O Hf O O Hf Hf Hf O O Hf O O O Hf Hf O O O O Hf O Hf Hf O Hf O Hf O Hf O O Hf Hf O O O Hf O O O Hf Pa O O O O O Ti O Pa O Ti O O", "tags": "0110011100010000110011011111000110010011100000101001011000011110001100111112112222211121222111121121222111221121222211221121212211222112221112121111111111111", "positions_angstrom": [[9.02, 7.674, 6.186], [10.067, 7.295, 11.205], [4.558, 5.059, 14.246], [6.569, 7.898, 8.796], [5.704, 0.952, 7.838], [7.392, 3.113, 15.006], [7.572, 8.782, 13.116], [2.464, 1.669, 9.998], [7.184, 9.766, 6.248], [5.627, 4.313, 5.62], [6.888, 3.154, 7.505], [1.21, 3.866, 11.225], [9.786, 10.264, 6.146], [10.114, 6.482, 6.524], [3.222, 9.884, 6.466], [6.782, 3.162, 5.876], [9.876, 5.901, 12.042], [3.514, 7.796, 11.019], [4.653, 4.762, 6.886], [9.652, 3.538, 6.16], [5.466, 5.582, 10.249], [1.912, 9.475, 9.883], [3.261, 10.345, 8.018], [5.798, 2.867, 9.884], [5.882, 5.403, 13.372], [2.266, 7.881, 9.931], [2.011, 1.879, 12.552], [1.77, 1.524, 14.123], [9.175, 4.836, 8.782], [6.327, 1.685, 5.386], [5.993, 0.391, 6.314], [7.747, 9.628, 10.666], [6.288, 9.423, 13.911], [0.166, 2.249, 6.019], [3.303, 5.57, 6.461], [9.434, 3.589, 12.85], [5.41, 5.811, 7.852], [2.508, 6.942, 6.878], [4.925, 9.232, 12.991], [5.271, 4.079, 10.874], [7.938, 8.561, 9.477], [2.224, 7.022, 8.471], [3.272, 8.268, 6.386], [9.987, 6.098, 8.116], [8.67, 9.215, 6.676], [1.891, 0.118, 5.845], [8.847, 7.39, 10.149], [4.352, 3.371, 7.722], [6.66, 0.503, 14.024], [10.084, 5.055, 5.714], [0.534, 0.724, 6.548], [9.516, 4.179, 10.188], [1.067, 7.062, 6.167], [2.043, 10.399, 14.176], [6.089, 4.169, 12.277], [8.748, 9.251, 8.298], [8.274, 3.358, 5.305], [9.363, 3.619, 7.744], [5.638, 2.512, 8.311], [3.734, 3.644, 11.215], [8.551, 9.52, 12.089], [5.382, 6.752, 12.576], [10.212, 4.297, 11.618], [4.597, 10.316, 5.746], [0.81, 0.624, 8.178], [6.348, 6.304, 9.051], [2.382, 2.747, 11.255], [4.192, 7.837, 12.528], [2.168, 0.381, 9.068], [7.698, 5.417, 9.046], [8.554, 1.178, 16.33], [1.029, 7.13, 10.631], [-0.116, 7.896, 16.856], [0.236, 1.795, 14.722], [6.65, 8.869, 18.454], [1.594, 0.838, 21.922], [1.486, 0.11, 18.285], [0.172, 6.312, 18.121], [3.343, 7.236, 22.354], [3.343, 10.043, 22.295], [6.842, 10.045, 22.302], [6.845, 1.987, 22.353], [3.344, 4.794, 22.3], [3.391, 0.956, 18.427], [6.506, 3.558, 18.782], [10.142, 1.043, 18.41], [8.584, 4.841, 20.346], [2.235, 7.149, 16.186], [8.592, 7.562, 20.538], [8.593, 0.84, 21.925], [5.092, 10.089, 20.341], [2.921, 2.284, 14.932], [3.866, 9.252, 16.236], [5.036, 10.392, 18.14], [-0.138, 9.011, 18.697], [1.594, 6.088, 21.927], [8.678, 6.415, 16.52], [5.172, 3.814, 16.703], [8.582, 10.089, 20.34], [6.848, 0.922, 18.408], [6.841, 4.796, 22.308], [5.092, 4.84, 20.345], [5.095, 0.839, 21.926], [10.258, 4.307, 15.916], [5.173, 5.054, 18.277], [3.409, 8.935, 18.691], [3.343, 1.984, 22.352], [-0.156, 3.425, 20.826], [10.19, 2.446, 16.798], [1.711, 4.93, 18.247], [1.591, 4.836, 20.344], [8.658, 8.936, 16.755], [3.345, 8.674, 20.824], [1.594, 2.31, 20.535], [5.094, 7.561, 20.541], [1.591, 10.085, 20.339], [2.74, 5.601, 14.779], [8.863, 5.179, 18.235], [-0.159, 10.044, 22.292], [-0.156, 7.236, 22.352], [9.023, 0.506, 12.502], [2.512, 4.487, 16.445], [-0.156, 8.673, 20.822], [8.479, 3.491, 17.392], [6.844, 3.43, 20.829], [8.553, 10.355, 18.184], [6.845, 7.238, 22.355], [3.344, 3.425, 20.826], [0.06, 3.753, 18.648], [6.753, 2.501, 17.016], [-0.155, 1.985, 22.351], [8.592, 6.09, 21.93], [5.096, 2.312, 20.54], [3.283, 6.234, 18.621], [7.016, 7.618, 16.86], [5.094, 6.089, 21.93], [8.594, 2.313, 20.538], [-0.158, 4.794, 22.298], [6.267, 8.641, 15.314], [3.501, 2.503, 16.827], [3.366, 3.66, 18.699], [1.593, 7.559, 20.537], [3.079, 7.567, 13.743], [6.843, 8.679, 20.826], [8.389, 1.784, 13.996], [1.149, 5.136, 13.833], [1.563, 1.846, 17.153], [1.239, 9.466, 16.579], [9.912, 8.628, 12.08], [7.317, 5.716, 14.069], [2.502, 8.978, 15.139], [5.129, 1.232, 16.608], [9.537, 5.549, 14.459], [5.081, 6.759, 16.898], [3.563, 7.587, 17.427], [-0.064, 7.382, 14.89], [7.009, 6.082, 18.349]]}, "run_times": ["melt and quench of 2 cells with the learned potential PET-MAD, 64 runs (157 atoms): 2,881 to 5,072 s each on 4 vCPUs (AMD EPYC, Intel Xeon).", "r²SCAN relaxation, 128 runs (157 atoms): 194 to 1,286 s each on 16 vCPUs (AMD EPYC, Intel Xeon).", "HSE06 single point, 4 runs (157 atoms): 409 to 692 s each on 16 vCPUs (AMD EPYC)."]}